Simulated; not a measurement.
{"formula": "K3Cr(O2)4", "space_group": "I-42m", "property": "magnetic ground state among collinear orders", "method": {"name": "r²SCAN", "program": "dft", "known_error": "On insulators without a U in our tests, it told rightly whether a magnet has a net moment or is an antiferromagnet in 124 of 135, missed measured ordered moments by 0.4 μB on average, and gave an order to 9 of 22 that really have none. Its competing phases and elements may have used any of our builds. Put on one zero, their energies agreed within 0.13 meV per atom in nine of ten, but about one magnetic run in fifty ended in another state."}, "notes": ["The moments are spins alone, and a site's is that within a sphere whose radius is about 0.4 of its atom's shortest bond.", "A label such as O1 counts that element's sites, in the structure's order."], "caution": "Some of these results are doubtful; see the notes after them.", "values": {"magnetic_order": "ferromagnetic", "kind_of_order_is_decided_in_this_method": false, "net_moment_μB_per_formula_unit": 1.0, "magnetisation_T": 0.069, "site_moments_μB": {"Cr": 1.05, "O1": -0.03}, "list_of_orders": [{"order": "spins opposed in half of the Cr–Cr pairs at 6.06 Å and all at 6.70 Å", "energy_meV_per_magnetic_atom": -0.2}, {"order": "spins opposed in half of the Cr–Cr pairs at 6.06 Å and half at 6.70 Å", "energy_meV_per_magnetic_atom": -0.1}, {"order": "spins opposed in all of the Cr–Cr pairs at 6.06 Å and none at 6.70 Å", "energy_meV_per_magnetic_atom": -0.1}, {"order": "parallel spins", "energy_meV_per_magnetic_atom": 0}]}, "structure": {"cell": {"a": 6.698, "c": 7.547}, "sites": [["K", "2a", 0, 0, 0], ["K", "4d", 0, 0.5, 0.25], ["Cr", "2b", 0, 0, 0.5], ["O", "8i", 0.1335, 0.1335, 0.3183], ["O", "8i", 0.2055, 0.2055, 0.485]], "relaxed_in": "r²SCAN", "starting_structure": "a measured one from the Crystallography Open Database"}, "ground_state": {"method": "r²SCAN", "program": "dft", "energy_above_hull_meV_per_atom": 220}, "notes_on_the_results": {"notes": ["By their coarse meshes of k-points, the list's energies can be several meV off.", "The lowest orders that were compared lie within 1 meV per magnetic atom of each other, so in this method the crystal would order only below about 10 K, if at all, unless other pairs of spins couple more strongly.", "The magnetic order is undecided, since the lowest states are too close to rank with confidence. One of them has opposed spins and no net moment, and the values are for another.", "No state is clearly lower than this one, of those found from five collinear starts. The list's distances and energies, per Cr, are from rougher runs with fewer k-points, on the structure relaxed from parallel spins. With the full k-points, and relaxed only where that promised a gain, the best other state lies 0.2 meV per Cr lower. That is so slight that parallel spins are shown by convention. The gap depends on the order: in r²SCAN and on the same k-points, another state, with opposed spins and no net moment, has a gap that is 0.07 eV wider. The list leaves out the state without moments, which lies at +785.", "Without a U, the gap in r²SCAN of a compound with moments on an open d shell can be several times too narrow."]}}